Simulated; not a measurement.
{"formula": "ZnWO4", "space_group": "P2/c", "property": "the electronic and static permittivities, Born charges and optical vibrations at Γ", "method": {"name": "the dielectric response, starting from the crystal as relaxed in PBE+D3", "program": "our DFT code", "run_in": "PBE+D3", "as_run": ["Our DFT code calculated the response to a field and the vibrations at Γ by perturbation theory in PBE+D3, for the relaxed crystal."], "by_quantity": ["birefringence: PBE+D3, of the electrons alone, at long wavelengths; in size", "refractive index: PBE+D3, of the electrons alone, at long wavelengths"], "in_general": "Perturbation theory gives the electronic permittivity and, except in most magnets, the Born charges. Where it can't take the ground state's functional, another stands in. Harmonic vibrations give the ions' part. Against measurements, r²SCAN's electronic permittivity was typically 5% off (HSE06's 2%), at worst 31% high or 66% low, and the top frequency 3%. Across 120 crystals, r²SCAN's static permittivity was typically 4% off below 20, and 21% above. Our DFT code gives the electrons' response and force constants. A repeat uses VASP. Our own scripts take slopes where runs give only forces or Berry phases, impose symmetry and sum rules, find the modes, and apply Gonze and Lee's formulas."}, "notes": ["Our DFT code calculated the response to a field and the vibrations at Γ by perturbation theory in PBE+D3, for the relaxed crystal."], "values": {"electronic_permittivity": 5.28, "static_permittivity": 19.2, "refractive_index": 2.299, "birefringence": 0.169, "lowest_optical_vibration_at_Γ_in_cm⁻¹": 84, "highest_vibration_at_Γ_without_the_longitudinal_shift_in_cm⁻¹": 873, "highest_vibration_at_Γ_with_the_longitudinal_shift_in_cm⁻¹": 873}, "structure": {"cell": {"a": 4.696, "b": 5.766, "c": 4.939, "beta": 90.63}, "sites": [["Zn", "2e", 0, 0.1803, 0.25], ["W", "2f", 0.5, 0.6819, 0.25], ["O", "4g", 0.2441, 0.1244, 0.597], ["O", "4g", 0.2829, 0.3946, 0.0634]], "relaxed_in": "PBE+D3", "starting_structure": "a measured one from the Crystallography Open Database"}, "notes_on_the_results": {"notes": ["Electronic permittivity ε∞, with the ions held: 4.98 along b, and from 5.11 to 5.77 in the plane of a and c, with a mean of 5.28. Well below the gap and above the vibrations, the mean gives a refractive index of 2.299, and the birefringence is 0.169.", "Born charges in e, as means over directions: Zn +2.92 (principal values +2.67, +2.67 and +3.43), W +6.13 (principal values +5.07, +5.78 and +7.55), O1 −2.17 (principal values −4.13, −1.39 and −0.98), O2 −2.36 (principal values −3.87, −2.23 and −0.98).", "Static permittivity, with the ions free and the cell held: 15.4 along b, and from 18.9 to 23.3 in the plane of a and c, with a mean of 19.2. Of the 13.9 that the ions add to the mean, 3.34 comes from the vibration at 232 cm⁻¹ (kinetic energy 84% O and 15% W), 2.38 from that at 134 cm⁻¹ (50% Zn, 39% O and 11% W) and 1.70 from that at 150 cm⁻¹ (79% Zn and 15% W). The polar vibrations' mean frequency, weighted by what each adds and taken over inverse squares, is 198 cm⁻¹.", "Optical vibrations at Γ, without the longitudinal shift, run from 84 to 873 cm⁻¹, and number 33. The lowest one's kinetic energy is 77% W and 17% Zn, and the highest one's 97% O. With the field that a long polar wave brings, the polar vibrations reach 869 cm⁻¹ at most, so the highest frequency is still the 873 of one that isn't polar."]}, "run_times": {"this_calculation": ["Our DFT code, PBE+D3 DFPT Γ-point phonons, permittivity and Born charges with their ground state (12 atoms, 108 k-points): 97 s on 16 vCPUs (Intel Xeon)."]}}